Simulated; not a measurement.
{"material": "amorphous Ho₀.₇Ti₀.₃O₁.₂N₀.₃ on GaN", "family": "amorphous insulators on GaN and silicon carbide", "design": {"channel": "GaN", "host": "Ho", "guest": "Ti", "share": 0.3, "nitrogen": 0.2}, "what": "one cell of amorphous Ho₀.₇Ti₀.₃O₁.₂N₀.₃", "formula": "Ho28Ti12N12O48", "method": "Quenched from the melt with the learned potential PET-MAD, which also gave the vibrations, and relaxed with its cell in r²SCAN (our DFT code). The gap with vibrations is from one snapshot, so its difference from the gap at rest is noisy. A gap is at Γ. It passes over one filled level for every 20 anions, and up to as many empty ones that are spread over fewer than ten atoms. The optical permittivity is from r²SCAN in VASP.", "check_against_measurements": {"summary": "Barriers for holes were compared with 18 photoemission values from three groups, mostly of simple oxides on GaN. A change of insulator within one group's values was 0.63 eV off, against 1.03 eV for predicting no change, but among the metal oxides alone it was hardly better than predicting no change. Barriers for electrons failed the same check (1.6 eV off, no better than no change), and oxynitrides, the interface's own dipole and the other properties are unchecked.", "properties": {"barrier for holes": {"bar": "missed, with an error in a change of 0.63 eV, where 0.5 was allowed and predicting no change gives 1.03", "least_change_taken_as_resolved": "0.65 eV"}}, "failed": {"barrier for electrons": "an error in a change of 1.63 eV, against a bar of 0.50 and 1.60 for predicting no change"}}, "known_limit": "Against 12 measured cases on GaN and SiC, ten of this method's conduction edges were within about 0.8 eV, as often high as low. MgO's was about 3 eV too low, and that of an oxide of Al and Ti 1.5 eV too high. So a change in the barrier for electrons between insulators was no better than predicting none. Where our DFT code holds a lanthanide's 4f shell in the core, it uses pslibrary's PAW files with an added f projector. That projector was set by agreement with VASP, so a repeat in VASP isn't wholly independent.", "caveats": ["The learned potential treated Ho as Y. DFT has Ho with its 4f shell in the core, so the edges leave out any 4f levels.", "By our own rule, a cell is partly crystallised if its cations' strongest Bragg peak is over half a perfect crystal's. Glassy ones have 0.15 to 0.4 of it, and some lie between.", "The hybrid's gaps of these glasses can miss those of real films by about 2 eV either way. Silica's is 9.9 eV against a measured 8.9 (Afanas'ev and Stesmans, 2000), and MgO's barriers on GaN are 2.3 eV for holes and 0.1 for electrons, against a measured 1.2 and 2.8 (Supardan and colleagues, 2019)."], "quench_ps": 13.8, "partly_crystallised": false, "density_g_cm3": 7.132, "optical_permittivity_zz": 4.551, "gap_ev": {"r2scan": 2.779, "hse06": 3.716, "dielectric_dependent_pbe0": 4.219, "dielectric_dependent_pbe0_with_vibrations": 4.12}, "cations": {"Ho": {"anions_around": 6.214, "median_bond_angstrom": 2.279}, "Ti": {"anions_around": 5.0, "median_bond_angstrom": 1.919}}, "largest_force_left_ev_angstrom": 0.048, "structure_from_learned_potential": {"lattice_angstrom": [[11.345, 0.0, 0.0], [0.0, 11.345, 0.0], [0.0, 0.0, 11.345]], "sites_fractional": [["O", 0.3758, 0.9796, 0.0779], ["Ho", 0.8491, 0.5785, 0.0803], ["Ho", 0.0957, 0.2893, 0.1012], ["Ho", 0.0331, 0.3754, 0.6097], ["O", 0.5041, 0.7532, 0.4141], ["O", 0.7064, 0.5518, 0.9424], ["O", 0.4758, 0.4536, 0.1097], ["Ho", 0.449, 0.0408, 0.8983], ["Ho", 0.4546, 0.5417, 0.2834], ["Ti", 0.7363, 0.0352, 0.3104], ["O", 0.1217, 0.953, 0.831], ["N", 0.5544, 0.0173, 0.7032], ["Ho", 0.7854, 0.9277, 0.0265], ["Ho", 0.5718, 0.4175, 0.9433], ["O", 0.9842, 0.887, 0.0209], ["O", 0.6971, 0.8352, 0.8639], ["O", 0.6445, 0.7879, 0.6287], ["O", 0.9205, 0.4791, 0.7497], ["Ho", 0.1777, 0.5725, 0.0893], ["N", 0.6003, 0.242, 0.535], ["Ho", 0.3566, 0.7979, 0.1706], ["Ho", 0.0634, 0.7719, 0.8811], ["O", 0.9335, 0.6406, 0.9136], ["O", 0.9355, 0.7416, 0.6699], ["N", 0.1993, 0.1304, 0.4001], ["Ti", 0.0364, 0.4849, 0.8588], ["O", 0.4474, 0.6168, 0.6187], ["Ti", 0.7387, 0.1801, 0.8982], ["O", 0.1832, 0.7736, 0.6993], ["Ho", 0.6587, 0.771, 0.2711], ["N", 0.002, 0.8702, 0.4101], ["O", 0.1324, 0.1599, 0.9697], ["Ho", 0.784, 0.5018, 0.4428], ["O", 0.6703, 0.9229, 0.4105], ["O", 0.1389, 0.5375, 0.6866], ["N", 0.4356, 0.2342, 0.0016], ["O", 0.8658, 0.9966, 0.2223], ["Ho", 0.1861, 0.8544, 0.4627], ["O", 0.2732, 0.1916, 0.1848], ["O", 0.2984, 0.0841, 0.7909], ["N", 0.4524, 0.0895, 0.3444], ["Ti", 0.2691, 0.9164, 0.7421], ["Ho", 0.1701, 0.9843, 0.0292], ["O", 0.1373, 0.9796, 0.2189], ["Ti", 0.3662, 0.3316, 0.1158], ["O", 0.253, 0.3947, 0.0132], ["Ho", 0.2436, 0.1548, 0.5905], ["O", 0.6073, 0.2707, 0.7928], ["O", 0.2811, 0.634, 0.2501], ["Ho", 0.483, 0.9365, 0.4739], ["O", 0.1021, 0.3382, 0.8089], ["N", 0.4154, 0.336, 0.3148], ["Ti", 0.2848, 0.0586, 0.2869], ["N", 0.4034, 0.8448, 0.8067], ["O", 0.181, 0.3746, 0.4749], ["O", 0.0593, 0.1758, 0.6327], ["O", 0.1771, 0.6716, 0.4894], ["N", 0.6648, 0.186, 0.2753], ["O", 0.8338, 0.1873, 0.7593], ["Ho", 0.9908, 0.8207, 0.2091], ["N", 0.191, 0.4077, 0.2333], ["O", 0.8392, 0.0619, 0.4506], ["O", 0.2998, 0.962, 0.5837], ["O", 0.9809, 0.5533, 0.5026], ["O", 0.326, 0.8958, 0.3382], ["Ho", 0.0077, 0.0757, 0.3476], ["Ho", 0.1201, 0.5442, 0.3583], ["Ho", 0.8003, 0.2959, 0.1855], ["Ti", 0.5805, 0.8618, 0.7545], ["N", 0.3884, 0.2665, 0.6603], ["Ho", 0.8382, 0.8452, 0.516], ["Ti", 0.5318, 0.2319, 0.3793], ["O", 0.8751, 0.3392, 0.5015], ["Ho", 0.3011, 0.2995, 0.8493], ["O", 0.0004, 0.4423, 0.0187], ["Ho", 0.7901, 0.1966, 0.5751], ["O", 0.809, 0.7577, 0.146], ["O", 0.5154, 0.6971, 0.176], ["Ho", 0.0169, 0.1346, 0.8196], ["Ti", 0.0622, 0.6512, 0.6059], ["O", 0.2011, 0.7767, 0.0488], ["Ho", 0.5185, 0.4335, 0.629], ["N", 0.5798, 0.5159, 0.4374], ["O", 0.634, 0.0664, 0.9657], ["O", 0.6855, 0.5378, 0.6421], ["O", 0.7953, 0.473, 0.2437], ["O", 0.9692, 0.2277, 0.2291], ["O", 0.0257, 0.6278, 0.2019], ["Ti", 0.2511, 0.3048, 0.341], ["O", 0.7284, 0.3011, 0.0047], ["O", 0.1642, 0.5958, 0.8948], ["O", 0.8648, 0.1009, 0.9611], ["Ho", 0.7838, 0.6299, 0.7817], ["Ho", 0.3172, 0.6295, 0.7585], ["Ho", 0.5278, 0.0989, 0.1447], ["O", 0.4211, 0.4664, 0.8155], ["Ti", 0.5296, 0.1843, 0.674], ["O", 0.753, 0.6957, 0.4319], ["O", 0.646, 0.9507, 0.1825], ["Ti", 0.5788, 0.6561, 0.5214]]}, "structure_after_r2scan": {"lattice_angstrom": [[10.972, 0.248, -0.081], [0.248, 11.572, 0.115], [-0.081, 0.115, 11.246]], "sites_fractional": [["O", 0.3729, 0.9769, 0.0715], ["Ho", 0.8408, 0.5839, 0.0798], ["Ho", 0.0927, 0.2908, 0.0968], ["Ho", 0.0392, 0.3828, 0.6101], ["O", 0.5051, 0.7657, 0.4256], ["O", 0.7003, 0.5549, 0.9363], ["O", 0.4809, 0.45, 0.0991], ["Ho", 0.4404, 0.0464, 0.8948], ["Ho", 0.4653, 0.5359, 0.272], ["Ti", 0.7339, 0.0306, 0.3111], ["O", 0.1088, 0.9513, 0.8287], ["N", 0.5534, 0.0166, 0.6974], ["Ho", 0.7798, 0.9298, 0.0336], ["Ho", 0.5775, 0.4172, 0.9343], ["O", 0.9797, 0.8786, 0.0204], ["O", 0.6967, 0.8406, 0.8761], ["O", 0.647, 0.7736, 0.648], ["O", 0.922, 0.4923, 0.7429], ["Ho", 0.1794, 0.5741, 0.091], ["N", 0.6164, 0.2458, 0.5354], ["Ho", 0.3559, 0.7987, 0.1767], ["Ho", 0.0491, 0.773, 0.8731], ["O", 0.9267, 0.6413, 0.9133], ["O", 0.9367, 0.7428, 0.6763], ["N", 0.1909, 0.1384, 0.3942], ["Ti", 0.0353, 0.4917, 0.8607], ["O", 0.4408, 0.6161, 0.6199], ["Ti", 0.7379, 0.1758, 0.9015], ["O", 0.1837, 0.7764, 0.6914], ["Ho", 0.6585, 0.7741, 0.2811], ["N", 0.0119, 0.8567, 0.4112], ["O", 0.1286, 0.1546, 0.978], ["Ho", 0.7853, 0.5065, 0.4393], ["O", 0.6761, 0.921, 0.4191], ["O", 0.1486, 0.536, 0.6908], ["N", 0.4302, 0.234, 0.9937], ["O", 0.8652, 0.9874, 0.2212], ["Ho", 0.2001, 0.8366, 0.4703], ["O", 0.2918, 0.192, 0.1862], ["O", 0.2795, 0.0849, 0.7841], ["N", 0.4527, 0.0913, 0.3591], ["Ti", 0.2607, 0.9178, 0.7405], ["Ho", 0.1608, 0.9761, 0.0265], ["O", 0.1373, 0.984, 0.2151], ["Ti", 0.3679, 0.333, 0.1079], ["O", 0.2485, 0.3989, 0.0061], ["Ho", 0.2419, 0.153, 0.5875], ["O", 0.6047, 0.2694, 0.7969], ["O", 0.2855, 0.6308, 0.2532], ["Ho", 0.487, 0.9416, 0.4857], ["O", 0.099, 0.3396, 0.8094], ["N", 0.4259, 0.3381, 0.314], ["Ti", 0.2823, 0.0597, 0.2898], ["N", 0.4012, 0.8517, 0.8117], ["O", 0.1879, 0.3746, 0.4738], ["O", 0.0506, 0.1851, 0.6282], ["O", 0.1892, 0.6578, 0.4942], ["N", 0.6638, 0.1816, 0.2688], ["O", 0.8301, 0.1808, 0.7585], ["Ho", 0.9946, 0.8127, 0.2082], ["N", 0.1917, 0.4051, 0.229], ["O", 0.8451, 0.0582, 0.4488], ["O", 0.2944, 0.963, 0.5816], ["O", 0.984, 0.5554, 0.5004], ["O", 0.3274, 0.8997, 0.3403], ["Ho", 0.007, 0.0718, 0.3361], ["Ho", 0.1281, 0.5424, 0.3593], ["Ho", 0.7908, 0.3026, 0.1876], ["Ti", 0.5799, 0.8648, 0.7619], ["N", 0.3902, 0.261, 0.6558], ["Ho", 0.8449, 0.8434, 0.5183], ["Ti", 0.5385, 0.2271, 0.3825], ["O", 0.882, 0.3472, 0.4978], ["Ho", 0.3032, 0.3096, 0.8402], ["O", 0.9939, 0.4448, 0.0182], ["Ho", 0.817, 0.1976, 0.5697], ["O", 0.808, 0.7588, 0.1518], ["O", 0.5203, 0.6956, 0.1812], ["Ho", 0.0216, 0.1378, 0.8187], ["Ti", 0.0649, 0.6483, 0.6048], ["O", 0.1984, 0.7734, 0.0583], ["Ho", 0.5177, 0.4331, 0.6191], ["N", 0.5772, 0.5249, 0.4372], ["O", 0.6283, 0.0695, 0.9716], ["O", 0.6826, 0.532, 0.6434], ["O", 0.7828, 0.4783, 0.2415], ["O", 0.9643, 0.2256, 0.222], ["O", 0.0245, 0.623, 0.2012], ["Ti", 0.258, 0.3031, 0.339], ["O", 0.7328, 0.2988, 0.0039], ["O", 0.161, 0.604, 0.8966], ["O", 0.8686, 0.0909, 0.9598], ["Ho", 0.7762, 0.6335, 0.7756], ["Ho", 0.3162, 0.6301, 0.7617], ["Ho", 0.5134, 0.0999, 0.1463], ["O", 0.4196, 0.4633, 0.808], ["Ti", 0.541, 0.1853, 0.6718], ["O", 0.7589, 0.6965, 0.4402], ["O", 0.6359, 0.9497, 0.1902], ["Ti", 0.575, 0.6565, 0.5291]]}, "run_times": ["r²SCAN and HSE06 on the channel's crystal in our DFT code (4 atoms): 11 s on 16 vCPUs (Intel Xeon).", "melt, quench and vibrations of the glass with PET-MAD, 6 runs (100 atoms): 1,833 to 1,997 s each on 4 vCPUs (AMD EPYC).", "r²SCAN relaxation of the glass in our DFT code, 6 runs (100 atoms): 248 to 917 s each on 16 vCPUs (AMD EPYC, Intel Xeon).", "levels of the glass in our DFT code, once with HSE06 and twice with dielectric-dependent PBE0, 6 runs (100 atoms): 270 to 608 s each on 16 vCPUs (AMD EPYC, Intel Xeon).", "melt and quench of the insulator on the channel with PET-MAD, 10 runs (284 atoms): 1,240 to 1,895 s each on 16 vCPUs (AMD EPYC).", "r²SCAN relaxation of the stack in our DFT code, 10 runs (374 atoms): 400 to 1,281 s each on 16 vCPUs (AMD EPYC, Intel Xeon)."]}